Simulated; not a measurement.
{"formula": "Mg4Pd2Sn5", "space_group": "P2/m", "property": "orbital make-up of the electronic states", "method": {"name": "r²SCAN, with Löwdin's projections of the states", "program": "our DFT code", "known_error": "In our tests on 61 crystals, our DFT code and VASP agreed within 0.05 eV on a centre and 1 point on a share nine times in ten, but another choice of orbitals often changes a share by 10 to 60% of itself, and typically moves a centre by 0.1 eV, or by 0.3 for an early metal's d and 0.7 for a metal's p."}, "notes": ["Our DFT code projects the states on free atoms' orbitals, made orthogonal by Löwdin's method, and our own script averages over energy, so counts and shares are approximate.", "A shell's centre is the mean energy of the middle 80% of its filled states, over all its element's atoms, and its marks are the means around their 10% and 90% points. Its count includes its share of the bonds, so a formally empty shell has one too.", "Energies are from the Fermi level, and states are counted down to −12 eV, or −17 for Sn 5s and Sn 5p. A shell may have gaps between its marks, so its centre is a mean and needn't be a level. Weight in a distant band can pull a mark far out, and the centre too.", "Densities of states are of both spins, and are converged to about 5%, except beside narrow peaks and in dips. Those at the Fermi level are averaged over about 0.1 eV, so beside a steep edge they take in its tail.", "The rest of the states lies in shells that aren't named, such as most elements' outer s, or in no orbital, as between the atoms. Most metals' empty p shells aren't projected on, so their neighbours' counts and shares take in part of that weight.", "These states are calculated without spin–orbit coupling, which would split Sn 5p.", "The remaining notes are on the crystal's structure and ground state.", "r²SCAN puts grey tin, the reference for Sn, about 0.1 eV per atom too far below white tin, the metal (against the real difference in Mehl et al., arXiv:2010.07168). So a metal's formation energy can be about 0.1 eV too high for each Sn atom, as our fit to measured intermetallics also finds, with a wide scatter. That changes its energy above the hull only where elemental Sn is a competing phase."], "values": {"filled_shells": {"Pd 4d": {"electrons_per_atom": 9.6, "centre_eV": -3.45, "lower_mark_eV": -4.6, "upper_mark_eV": -2.2}, "Sn 5s": {"electrons_per_atom": 1.7, "centre_eV": -7.13, "lower_mark_eV": -9.9, "upper_mark_eV": -2.1}, "Sn 5p": {"electrons_per_atom": 3.0, "centre_eV": -3.15, "lower_mark_eV": -7.4, "upper_mark_eV": -0.7}}, "states_at_the_fermi_level_per_eV_per_atom": 0.37, "mean_states_per_eV_per_atom_in_ranges_from_the_fermi_level": {"−1.5 to 0 eV": 0.37, "−0.3 to 0 eV": 0.35, "0 to 0.3 eV": 0.36, "0 to 1.5 eV": 0.36}, "shares_at_the_fermi_level_percent": {"Sn 5p": 58, "Sn 5s": 12, "Pd 4d": 7, "the rest": 24}, "states_at_the_fermi_level_per_eV_per_atom_of_its_element": {"Pd 4d": 0.13, "Sn 5s": 0.093, "Sn 5p": 0.47}}, "structure": {"cell": {"a": 7.586, "b": 3.264, "c": 9.563, "beta": 92.06}, "sites": [["Mg", "2m", 0.2935, 0, 0.1486], ["Mg", "2m", 0.3045, 0, 0.5698], ["Pd", "2n", 0.4118, 0.5, 0.3586], ["Sn", "1b", 0, 0.5, 0], ["Sn", "2n", 0.0422, 0.5, 0.3399], ["Sn", "2n", 0.362, 0.5, 0.863]], "relaxed_in": "r²SCAN", "starting_structure": "a calculated one from the Alexandria database"}, "ground_state": {"method": "r²SCAN", "program": "our DFT code", "energy_above_hull_meV_per_atom": 81, "magnetic_order": "none"}, "notes_on_the_results": {"notes": ["Within 1.5 eV of the Fermi level the density of states, per eV and atom and averaged over about 0.1 eV, is highest (0.46) at the lower end of that range. Within 1.5 eV of the Fermi level it is lowest (0.29) at −0.50 eV."]}, "run_times": {"this_property": ["Our DFT code, r²SCAN single point with density of states (11 atoms, 220 k-points, 1,260-point k-mesh for the density of states): 35 s on 16 vCPUs (AMD EPYC)."]}}